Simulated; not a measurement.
{"step": "AlCpI* → AlI* + (Cp)*", "abbreviations": {"Cp": "cyclopentadienyl, C5H5"}, "face": "CoAl(110)", "about": "Part of a network of reactions for the thermal atomic layer deposition of CoAl on itself. The slab was cut from the crystal at rev-vdW-DF2's lattice (a = 2.839 Å), and is 6.2 Å thick, with its lowest 50% of atoms held and Al and Co outermost. It's the face that NiAl and RhAl have lowest in rev-vdW-DF2, and its surface energy is 5% above that of CoAl's own lowest, (210), at the middle of the film's range of chemical potentials. In rev-vdW-DF2's tests of this slab with Cl, CO and an adatom, a finer k-mesh than the energies' moved an energy of adsorption by up to 0.02 eV (0.8%), a wider cell (where the site was the same) by 0.006 eV (0.3%), and more held layers by 0.04 eV (1.9%), where the percentages are of those energies' mean size. The clean slab has no moment in rev-vdW-DF2, but r²SCAN+rVV10 has a magnetic state that is 41 meV an atom lower, which isn't used.", "method": "Plane-wave PAW DFT in our DFT code. rev-vdW-DF2 made the structures and vibrations, from starts that learned potentials proposed, and r²SCAN+rVV10, optB88-vdW and RPBE are single points on those structures. optB88-vdW is close kin to rev-vdW-DF2, so their agreement shows little, and RPBE has no dispersion, so it binds large fragments too weakly. A star marks what is adsorbed. Each fragment is alone in its cell on a clean face, where a film that grows is crowded and rough. Energies are electronic, with no zero-point energy unless they say so. The slab is Al32Co32, with its lowest 32 atoms held, in a cell of 0.91 nm² by 22.5 Å, with a dipole correction. Its k-mesh is 2×2 shifted for structures and 3×3 shifted for energies, which are extrapolated from a Gaussian smearing of 0.2 eV. Each energy had a search for lower electronic states. rev-vdW-DF2's also tested for a magnet, and the other methods have spin only where it found one. Wavenumbers are with the slab held still, so by the reduced mass the stretch of a bond to one of its atoms is too low, by up to about half where that atom is much the lighter. Reactants and products are each at their lowest found, and apart, from runs that aren't among those timed here. Atoms count as bonded within 1.22 times the sum of their covalent radii plus 0.1 Å, and hollows of different stacking aren't told apart.", "search": "The learned potential PET-MAD began 32 scans, and refined the lowest, which it also tried at 24 other places. Another learned potential climbed from 32 copies of the lowest tops. DFT tried 3 of the lowest paths, and a lower one may exist. Moves between sites and conformers are taken to be faster than the step. One calculator jumped between all these structures, which is the likely cause of any warning on its trajectory's energy.", "known_errors": ["Against 15 barriers of small molecules on Ru, Rh, Ir and NiAl, derived from measurements (three are those of functionals that match molecular beams, one of them RPBE), the mean absolute error was 0.41 eV (46% of the mean size) in rev-vdW-DF2, 0.50 (55%) in r²SCAN+rVV10, 0.35 (39%) in optB88-vdW and 0.16 (18%) in RPBE. On average rev-vdW-DF2 put the 7 from the gas 0.56 eV (77%) too low, the 5 splittings on the surface 0.29 eV (31%) too low and the 3 recombinations 0.28 eV (22%) too high. In rev-vdW-DF2, 29 differences between them of over 0.2 eV (0.87 on average) were 58% off, and 86% had the right sign. So rev-vdW-DF2 missed our pass mark (0.2 eV and 25%, with differences under 50% off and 85% right in sign). RPBE met it. Trends between faces are barely tested. No measured case had a halogen, a precursor or a large ligand, or was on Mo or a silicide.", "In all 26 whole reactions that were checked against tabulated enthalpies (of metal halides, carbonyls and RuO₄), all four methods put the way from the gaseous precursor to the film too far uphill, by a mean 1.6 to 1.9 eV a molecule (47% to 57% of the mean size). Their spread doesn't show this error, and how it's shared among the steps is unknown.", "A random 162 steps were searched again on PET-MAD alone, about three times as hard and from another seed. In rev-vdW-DF2 its top was over 0.1 eV lower (about 14% of a typical barrier) in 24, and that much higher in 11. Only 10 of the lower ones were converged saddles that lead to the products, and those were at most 0.5 eV lower.", "As a test of the program alone, VASP made r²SCAN+rVV10 single points on the same structures for 1099 steps of smaller fragments without spin. Its barriers differed from our DFT code's by a mean 0.004 eV (0.6% of their mean size), and by at most 0.03."], "outcome": "The top is a saddle that was converged on DFT's forces, with a negative curvature along its mode. DFT relaxations from its two sides gave the structures before and after it. Those could stop at 0.05 eV/Å, so either may be a shelf and no true minimum.", "top_above_the_reactants_eV": {"rev-vdW-DF2": 0.56, "r²SCAN+rVV10": 0.64, "optB88-vdW": 0.53, "RPBE": 0.38, "range": "0.26 eV, 49% of their mean size (0.11 eV without RPBE)"}, "reaction_energy_eV": {"rev-vdW-DF2": 0.2, "r²SCAN+rVV10": 0.28, "optB88-vdW": 0.18, "RPBE": 0.08, "range": "0.20 eV, 108% of their mean size (0.10 eV without RPBE)", "signs": "agree"}, "rates": {"about": "By transition-state theory, at kT/h over the highest in free energy of the top and the two sides, with no tunnelling, diffusion or count of equivalent paths. Where two fragments meet, a constant is per site, and is to be multiplied by both coverages. The adsorbate's atoms vibrate harmonically on a rigid slab, with imaginary modes and those under 50 cm⁻¹ raised to that, which understates the entropy of what is loosely bound.", "°C": [200, 300, 400], "forward": {"rev-vdW-DF2_zero_point_change_to_the_top_eV": -0.02, "rev-vdW-DF2_prefactor_over_the_top_at_300_°C_per_s": "1.5e+13", "log10_rate_constant_per_s": {"rev-vdW-DF2": [7.3, 8.4, 9.2], "r²SCAN+rVV10": [6.5, 7.7, 8.5], "optB88-vdW": [7.7, 8.7, 9.4], "RPBE": [9.2, 10.0, 10.5], "range": [2.7, 2.3, 2.0], "range_without_RPBE": [1.2, 1.0, 0.9]}}, "backward": {"rev-vdW-DF2_zero_point_change_to_the_top_eV": -0.01, "rev-vdW-DF2_prefactor_over_the_top_at_300_°C_per_s": "5.6e+12", "log10_rate_constant_per_s": {"rev-vdW-DF2": [9.0, 9.7, 10.2], "r²SCAN+rVV10": [8.9, 9.6, 10.1], "optB88-vdW": [9.1, 9.8, 10.2], "RPBE": [9.6, 10.2, 10.6], "range": [0.7, 0.6, 0.5], "range_without_RPBE": [0.2, 0.2, 0.1]}}}, "in_rev-vdW-DF2": {"apart": {"AlCpI*": "Al to 2 Al and 2 Co; C to 1 Co (×2); C to 1 Al and 1 Co (×2); C to 1 Al", "AlI*": "Al to 2 Al and 2 Co", "(Cp)*": "C to 1 Al; C to 1 Co (×2); C to 1 Al and 1 Co (×2)"}, "along_the_path": {"before": {"eV_against_the_top_on_the_structures_mesh": -0.56, "parting_Al1–C10_Å": 2.17, "bonded": "Al to 2 Al and 2 Co; C to 1 Co (×2); C to 1 Al and 1 Co (×2); C to 1 Al"}, "top": {"eV_against_the_top_on_the_structures_mesh": 0.0, "parting_Al1–C10_Å": 3.14, "bonded": "Al to 2 Al and 2 Co; C to 1 Co (×2); C to 1 Al and 1 Co (×2); C to 1 Al"}, "after": {"eV_against_the_top_on_the_structures_mesh": -0.47, "parting_Al1–C10_Å": 3.6, "bonded": "Al to 2 Al and 2 Co; C to 1 Co (×3); C to 1 Al; C to 1 Al and 1 Co"}}, "at_the_top": {"bonds_to_the_slab_Å": {"Al1–Co(s)": [2.32, 2.36], "Al1–Al(s)": [2.65, 2.78], "C2–Co(s)": [2.05], "C4–Al(s)": [2.27], "C4–Co(s)": [2.3], "C6–Co(s)": [2.1], "C6–Al(s)": [2.52], "C8–Co(s)": [2.11], "C10–Al(s)": [2.39]}, "own_bonds_Å": {"C2–C4": 1.44, "C4–C6": 1.49, "C6–C8": 1.45, "C2–C10": 1.43, "C8–C10": 1.47, "Al1–I12": 2.52}, "bader_charge_e": -0.21, "bader_charges_e": {"Al1": 1.36, "C2": -0.12, "C4": -0.36, "C6": -0.21, "C8": -0.15, "C10": -0.29, "I12": -0.71}, "work_function_eV": {"clean": 5.0, "with_it": 4.61}, "d_band_centre_of_the_bonded_atoms_when_clean_eV": -0.72, "moment_of_the_cell_μB": 1.83, "largest_move_of_a_slab_atom_Å": 0.27, "wavenumbers_cm-1": "108i 21 31 99 115 125 153 178 201 254 326 433 537 556 671 737 752 766 804 857 869 931 942 982 1038 1047 1212 1250 1276 1341 1345 3043 3052 3054 3078 3109", "structure_Å": "Al1 0.00 0.00 1.68; C2 2.64 -3.49 2.10; H3 2.05 -4.27 2.58; C4 4.06 -3.57 1.87; H5 4.64 -4.43 2.21; C6 4.63 -2.19 1.86; H7 5.59 -1.99 2.33; C8 3.51 -1.28 1.97; H9 3.59 -0.31 2.46; C10 2.30 -2.10 2.11; H11 1.41 -1.76 2.65; I12 -0.24 0.21 4.18; Al(s) 1.75 -1.28 -0.07; Al(s) -1.59 1.06 -0.15; Co(s) -0.71 -1.28 -0.17; Co(s) 0.93 1.02 -0.18; Co(s) 2.65 -3.64 0.06; Al(s) 5.13 -3.65 -0.13; Co(s) 4.24 -1.30 -0.01"}}, "doubts": ["Some of these results are doubtful; see the notes after them."], "notes_on_the_results": {"doubts": ["AlCpI* has a ring that lies on the slab, and holds its Al by only one carbon, so it's well on the way to splitting.", "The top has a moment, but r²SCAN+rVV10 would make the whole slab a magnet. So that method ran without spin, and its energy includes rev-vdW-DF2's change with spin, of -0.03 eV.", "The top has a moment in RPBE that differs from rev-vdW-DF2's by over 2 μB, so that energy may include the slab's own magnetism.", "The top had the program's warning on its electronic state: unconfirmed state."]}, "run_times": ["a search for a fragment's poses with the learned potential PET-MAD (76 atoms): 905 s on 16 vCPUs (AMD EPYC).", "a search for a step's saddles with the learned potential PET-MAD (76 atoms): 999 s on 16 vCPUs (AMD EPYC).", "rev-vdW-DF2 search for a saddle and its ends in our DFT code, with the learned potential PET-MAD choosing the steps (76 atoms): 822 s on 16 vCPUs (AMD EPYC).", "rev-vdW-DF2 relaxation of a slab in our DFT code (64 atoms): 17 s on 16 vCPUs (AMD EPYC).", "rev-vdW-DF2 single point on a slab in our DFT code, with a search for lower electronic states, 4 runs (64 to 76 atoms): 11 to 630 s each on 16 vCPUs (AMD EPYC).", "r²SCAN+rVV10 single point on a slab in our DFT code, with a search for lower electronic states, 2 runs (64 to 76 atoms): 62 to 159 s each on 16 vCPUs (AMD EPYC).", "optB88-vdW single point on a slab in our DFT code, with a search for lower electronic states, 2 runs (64 to 76 atoms): 23 to 547 s each on 16 vCPUs (AMD EPYC).", "RPBE single point on a slab in our DFT code, with a search for lower electronic states, 2 runs (64 to 76 atoms): 15 to 1,238 s each on 16 vCPUs (AMD EPYC).", "searches for saddles and their ends with a learned potential, and not DFT (76 atoms): 21 s on one shared H100.", "rev-vdW-DF2 force constants of an adsorbate by finite differences in our DFT code, 2 runs (76 atoms): 409 to 506 s each on 16 vCPUs (AMD EPYC)."]}